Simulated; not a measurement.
{"formula": "Ca2FePdO6", "space_group": "C2/m", "property": "altermagnetism and spin splitting", "method": {"name": "r²SCAN+U (U = 2.5 eV on Fe)", "program": "dft", "known_error": "Its classing of a given order agreed with a second analysis for all 137 antiferromagnets in our tests, so it is as sure as the calculated order and structure."}, "notes": ["These values belong to the calculated collinear order, which may well not be the real one, and another order would have others.", "The remaining notes are on the crystal's structure and ground state.", "r²SCAN+U can choose the wrong magnetic order, or give one to a crystal that really has none."], "caution": "The crystal's structure or ground state is in some doubt; see the notes after the results.", "values": {"is_altermagnet": false, "largest_spin_moment_within_a_sphere_μB": 3.6}, "structure": {"cell": {"a": 9.361, "b": 5.372, "c": 5.467, "beta": 125.19}, "sites": [["Ca", "4i", 0.2508, 0, 0.7645], ["Fe", "2a", 0, 0, 0], ["Pd", "2d", 0, 0.5, 0.5], ["O", "4i", 0.247, 0, 0.3417], ["O", "8j", 0.0557, 0.2478, 0.8105]], "relaxed_in": "r²SCAN+U (U = 2.5 eV on Fe)", "starting_structure": "a calculated one from the Alexandria database"}, "ground_state": {"method": "r²SCAN+U", "program": "dft", "energy_above_hull_meV_per_atom": 63, "magnetic_order": "antiferromagnetic", "kind_of_order_is_decided_in_this_method": false}, "notes_on_the_results": {"notes": ["In the calculated order, spins are opposed in all of the Fe–Fe pairs at 5.37 Å and in half at 5.40 Å. The real crystal's pattern can be another.", "It isn't an altermagnet, since a translation takes one spin's atoms to the other's, which makes the two spins' bands the same at every k-point. None of the orders that were searched is one.", "The remaining notes are on the crystal's structure and ground state.", "The crystal's relaxation began in space group R-3 with 10 atoms in the primitive cell, and didn't keep that symmetry.", "Another structure of this formula, one from Alexandria in space group P2_1/c, lies 20 meV per atom below the crystal.", "The magnetic order is undecided, since the states that were compared may fill their orbitals differently.", "Against the structure on which the magnetic orders were first compared, the lowest one's relaxation strains the crystal by up to 2.7% and shifts atoms by up to 0.34 Å.", "The crystal comes out as a metal with its U, which suits insulators: a U favours moments, and an order of charges or orbitals that would open a gap can be missed."]}}